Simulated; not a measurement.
{"formula": "OsGa3", "space_group": "P4_2/mnm", "property": "self-trapping of a carrier as a small polaron", "of": {"carrier": "electron"}, "method": {"name": "r²SCAN supercell at one k-point, searched from several distortions in PBEsol, with the carrier's self-interaction avoided by taking its energy from an orbital of the distorted, neutral cell and its forces from a run with a twentieth of it", "program": "VASP 6.6.1, with our DFT code for the permittivities", "known_error": "In 34 cases in oxides and halides, of which only three were free holes, it agreed with measurement on whether a carrier traps itself."}, "notes": ["A starting distortion around a single atom was calculated for Os, and for no other element.", "The values leave out spin–orbit coupling.", "The remaining notes are on the crystal's structure and ground state.", "In an intermetallic compound, boride, carbide or silicide of a transition metal, the gap in r²SCAN can be too wide as well as too narrow."], "values": {"trapping_energy_eV": 0.0}, "structure": {"cell": {"a": 6.483, "c": 6.788}, "sites": [["Os", "4f", 0.161, 0.161, 0], ["Ga", "4c", 0, 0.5, 0], ["Ga", "8j", 0.3456, 0.3456, 0.266]], "relaxed_in": "r²SCAN", "starting_structure": "a calculated one from the Materials Project"}, "ground_state": {"method": "r²SCAN", "program": "our DFT code", "energy_above_hull_meV_per_atom": 0, "magnetic_order": "none"}, "notes_on_the_results": {"notes": ["The supercell has 64 atoms, and its images lie 11.4 Å apart. In that cell, at one mean-value k-point, away from Γ, VASP relaxed two starting distortions with PBEsol, in which none bound the electron, and then the likeliest of them with r²SCAN. In r²SCAN, at that k-point, the undistorted cell's lowest empty orbital is 59% on Os and 41% on Ga, counting only what lies within spheres about the atoms, which would miss much of it if it is s-like.", "No self-trapped electron was found. From the likeliest starting structure it spread too far to count as localised in both functionals, even when the forces that it exerts on the atoms were artificially increased. So the trapping energy is given as 0. A large polaron, wider than the cell, isn't ruled out."]}, "run_times": {"this_property": ["Our DFT code, r²SCAN single point (16 atoms, 36 k-points): 8 s on 4 vCPUs (AMD EPYC).", "Our DFT code, r²SCAN DFPT Γ-point phonons, permittivity and Born charges with their ground state (16 atoms, 5×5×5 k-mesh, further k-points of its own for the field's response): 2.9 min on 16 vCPUs (Intel Xeon)."]}}